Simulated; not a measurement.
{"step": "Al(CH3)2F* → Al(CH3)F* + CH3*", "face": "Mo(111)", "about": "Part of a network of reactions for the thermal atomic layer deposition of Mo on itself. The slab was cut from the crystal at rev-vdW-DF2's lattice (a = 3.149 Å), and is 9.7 Å thick, with its lowest 50% of atoms held. In rev-vdW-DF2 its surface energy is 8% above that of the lowest face that was tried, (110). In rev-vdW-DF2's tests of this slab with Cl, CO and an adatom, a finer k-mesh than the energies' moved an energy of adsorption by up to 0.03 eV (1.5%), a wider cell (where the site was the same) by 0.010 eV (0.6%), and more held layers by 0.06 eV (3.7%), where the percentages are of those energies' mean size.", "method": "Plane-wave PAW DFT in our DFT code. rev-vdW-DF2 made the structures and vibrations, from starts that learned potentials proposed, and r²SCAN+rVV10, optB88-vdW and RPBE are single points on those structures. optB88-vdW is close kin to rev-vdW-DF2, so their agreement shows little, and RPBE has no dispersion, so it binds large fragments too weakly. A star marks what is adsorbed. Each fragment is alone in its cell on a clean face, where a film that grows is crowded and rough. Energies are electronic, with no zero-point energy unless they say so. The slab is Mo84, with its lowest 42 atoms held, in a cell of 1.20 nm² by 25 Å, with a dipole correction. Its k-mesh is 2×2 shifted for structures and 3×3 shifted for energies, which are extrapolated from a Gaussian smearing of 0.2 eV. Each energy had a search for lower electronic states. rev-vdW-DF2's also tested for a magnet, and the other methods have spin only where it found one. Wavenumbers are with the slab held still, so by the reduced mass the stretch of a bond to one of its atoms is too low, by up to about half where that atom is much the lighter. Reactants and products are each at their lowest found, and apart, from runs that aren't among those timed here. Free molecules and solids were relaxed in rev-vdW-DF2 too, in cells and meshes of their own, and each method has one cutoff for them and the slab. Atoms count as bonded within 1.22 times the sum of their covalent radii plus 0.1 Å, and hollows of different stacking aren't told apart.", "search": "The learned potential PET-MAD began 18 scans and 40 guesses with the bonds half made, and refined the lowest, which it also tried at 24 other places. Another learned potential climbed from 32 copies of the lowest tops. DFT tried 3 of the lowest paths, and a lower one may exist. Moves between sites and conformers are taken to be faster than the step. One calculator jumped between all these structures, which is the likely cause of any warning on its trajectory's energy.", "known_errors": ["Against 15 barriers of small molecules on Ru, Rh, Ir and NiAl, derived from measurements (three are those of functionals that match molecular beams, one of them RPBE), the mean absolute error was 0.41 eV (46% of the mean size) in rev-vdW-DF2, 0.50 (55%) in r²SCAN+rVV10, 0.35 (39%) in optB88-vdW and 0.16 (18%) in RPBE. On average rev-vdW-DF2 put the 7 from the gas 0.56 eV (77%) too low, the 5 splittings on the surface 0.29 eV (31%) too low and the 3 recombinations 0.28 eV (22%) too high. In rev-vdW-DF2, 29 differences between them of over 0.2 eV (0.87 on average) were 58% off, and 86% had the right sign. So rev-vdW-DF2 missed our pass mark (0.2 eV and 25%, with differences under 50% off and 85% right in sign). RPBE met it. Trends between faces are barely tested. No measured case had a halogen, a precursor or a large ligand, or was on Mo or a silicide.", "In all 26 whole reactions that were checked against tabulated enthalpies (of metal halides, carbonyls and RuO₄), all four methods put the way from the gaseous precursor to the film too far uphill, by a mean 1.6 to 1.9 eV a molecule (47% to 57% of the mean size). Their spread doesn't show this error, and how it's shared among the steps is unknown.", "A random 162 steps were searched again on PET-MAD alone, about three times as hard and from another seed. In rev-vdW-DF2 its top was over 0.1 eV lower (about 14% of a typical barrier) in 24, and that much higher in 11. Only 10 of the lower ones were converged saddles that lead to the products, and those were at most 0.5 eV lower.", "As a test of the program alone, VASP made r²SCAN+rVV10 single points on the same structures for 1099 steps of smaller fragments without spin. Its barriers differed from our DFT code's by a mean 0.004 eV (0.6% of their mean size), and by at most 0.03."], "outcome": "The top is a saddle that was converged on DFT's forces, with a negative curvature along its mode. DFT relaxations from its two sides gave the structures before and after it. Those could stop at 0.05 eV/Å, so either may be a shelf and no true minimum.", "top_above_the_reactants_eV": {"rev-vdW-DF2": 0.49, "r²SCAN+rVV10": 0.49, "optB88-vdW": 0.52, "RPBE": 0.57, "range": "0.08 eV, 15% of their mean size (0.03 eV without RPBE)"}, "top_above_the_free_molecule_eV": {"rev-vdW-DF2": -2.54, "r²SCAN+rVV10": -3.09, "optB88-vdW": -2.39, "RPBE": -1.4, "range": "1.69 eV, 72% of their mean size (0.70 eV without RPBE)", "signs": "agree"}, "reaction_energy_eV": {"rev-vdW-DF2": 0.13, "r²SCAN+rVV10": 0.13, "optB88-vdW": 0.15, "RPBE": 0.18, "range": "0.05 eV, 34% of their mean size (0.02 eV without RPBE)", "signs": "agree"}, "rates": {"about": "By transition-state theory, at kT/h over the highest in free energy of the top and the two sides, with no tunnelling, diffusion or count of equivalent paths. Where two fragments meet, a constant is per site, and is to be multiplied by both coverages. The adsorbate's atoms vibrate harmonically on a rigid slab, with imaginary modes and those under 50 cm⁻¹ raised to that, which understates the entropy of what is loosely bound.", "°C": [200, 300, 400], "forward": {"rev-vdW-DF2_zero_point_change_to_the_top_eV": -0.03, "rev-vdW-DF2_prefactor_over_the_top_at_300_°C_per_s": "2.1e+12", "log10_rate_constant_per_s": {"rev-vdW-DF2": [7.5, 8.4, 9.0], "r²SCAN+rVV10": [7.5, 8.3, 8.9], "optB88-vdW": [7.2, 8.1, 8.7], "RPBE": [6.6, 7.6, 8.3], "range": [0.9, 0.8, 0.7], "range_without_RPBE": [0.3, 0.3, 0.3]}}, "backward": {"rev-vdW-DF2_zero_point_change_to_the_top_eV": 0.0, "rev-vdW-DF2_prefactor_over_the_top_at_300_°C_per_s": "2.2e+12", "log10_rate_constant_per_s": {"rev-vdW-DF2": [8.5, 9.2, 9.7], "r²SCAN+rVV10": [8.5, 9.2, 9.7], "optB88-vdW": [8.4, 9.1, 9.6], "RPBE": [8.1, 8.9, 9.4], "range": [0.4, 0.3, 0.3], "range_without_RPBE": [0.1, 0.1, 0.1]}}, "from_the_gas": {"about": "Of an ideal gas that is trapped at every collision, and then either leaves or takes this step, on 15 sites a nm².", "collisions_per_site_and_s_at_10_Pa": [9300.0, 8400.0, 7800.0], "log10_chance_per_collision": {"rev-vdW-DF2": [0.0, 0.0, 0.0], "r²SCAN+rVV10": [0.0, 0.0, 0.0], "optB88-vdW": [0.0, 0.0, 0.0], "RPBE": [0.0, 0.0, 0.0], "range": [0.0, 0.0, 0.0], "range_without_RPBE": [0.0, 0.0, 0.0]}}}, "in_rev-vdW-DF2": {"apart": {"Al(CH3)2F*": "Al to 7 Mo; C to 1 Mo (×2); F to 1 Mo", "Al(CH3)F*": "Al to 7 Mo; C to 1 Mo; F to 1 Mo", "CH3*": "C to 3 Mo"}, "along_the_path": {"before": {"eV_against_the_top_on_the_structures_mesh": -0.48, "parting_Al1–C6_Å": 2.17, "bonded": "Al to 7 Mo; C to 1 Mo (×2); F to 1 Mo"}, "top": {"eV_against_the_top_on_the_structures_mesh": 0.0, "parting_Al1–C6_Å": 2.7, "bonded": "Al to 7 Mo; C to 1 Mo; C to 2 Mo; F to 1 Mo"}, "after": {"eV_against_the_top_on_the_structures_mesh": 0.0, "parting_Al1–C6_Å": 2.97, "bonded": "Al to 7 Mo; C to 1 Mo; C to 2 Mo; F to 1 Mo"}}, "at_the_top": {"bonds_to_the_slab_Å": {"Al1–Mo(s)": [2.62, 2.65, 2.83, 2.89, 3.04, 3.08, 3.19], "C2–Mo(s)": [2.36], "C6–Mo(s)": [2.27, 2.53], "F10–Mo(s)": [2.23]}, "own_bonds_Å": {"Al1–C2": 2.12, "C6–H9": 1.14, "Al1–F10": 1.8}, "bader_charge_e": -0.44, "bader_charges_e": {"Al1": 1.61, "C2": -0.71, "C6": -0.52, "F10": -0.86}, "work_function_eV": {"clean": 4.27, "with_it": 4.02}, "d_band_centre_of_the_bonded_atoms_when_clean_eV": -0.17, "largest_move_of_a_slab_atom_Å": 0.14, "wavenumbers_cm-1": "60 112 132 152 177 196 237 244 255 285 317 369 451 514 520 534 588 623 1174 1192 1282 1360 1362 1376 2481 2853 2886 2913 2967 2976", "structure_Å": "Al1 0.00 0.00 1.06; C2 -0.44 1.64 2.33; H3 0.03 2.65 2.31; H4 -1.47 1.72 2.73; H5 0.15 1.11 3.10; C6 1.74 -1.96 1.69; H7 2.79 -2.21 1.96; H8 1.23 -1.63 2.61; H9 1.24 -2.97 1.50; F10 -0.98 -1.20 1.99; Mo(s) 0.04 -0.15 -1.55; Mo(s) -2.48 0.36 -0.73; Mo(s) 0.90 -2.56 -0.62; Mo(s) 1.73 1.78 -0.68; Mo(s) -0.85 2.32 0.11; Mo(s) 2.58 -0.62 0.07; Mo(s) -1.74 -2.10 0.09"}}, "notes": ["No barrier was sought between the gas and its adsorbed state."], "doubts": ["Some of these results are doubtful; see the notes after them."], "notes_on_the_results": {"doubts": ["On a rigid slab the saddle has no imaginary mode, so its lowest one is left out of the rates."]}, "run_times": ["a search for a fragment's poses with the learned potential PET-MAD (94 atoms): 410 s on 16 vCPUs (AMD EPYC).", "a search for a step's saddles with the learned potential PET-MAD (94 atoms): 697 s on 16 vCPUs (AMD EPYC).", "rev-vdW-DF2 search for a saddle and its ends in our DFT code, with the learned potential PET-MAD choosing the steps (94 atoms): 1,256 s on 16 vCPUs (AMD EPYC).", "rev-vdW-DF2 relaxation of a slab in our DFT code (84 atoms): 71 s on 16 vCPUs (Intel Xeon).", "rev-vdW-DF2 single point on a slab in our DFT code, with a search for lower electronic states, 3 runs (84 to 94 atoms): 55 to 929 s each on 16 vCPUs (AMD EPYC, Intel Xeon).", "r²SCAN+rVV10 single point on a slab in our DFT code, with a search for lower electronic states, 2 runs (84 to 94 atoms): 183 to 510 s each on 16 vCPUs (AMD EPYC, Intel Xeon).", "optB88-vdW single point on a slab in our DFT code, with a search for lower electronic states, 2 runs (84 to 94 atoms): 81 to 185 s each on 16 vCPUs (Intel Xeon).", "RPBE single point on a slab in our DFT code, with a search for lower electronic states, 2 runs (84 to 94 atoms): 139 to 168 s each on 16 vCPUs (Intel Xeon).", "searches for saddles and their ends with a learned potential, and not DFT (94 atoms): 27 s on one shared H100.", "rev-vdW-DF2 force constants of an adsorbate by finite differences in our DFT code, 2 runs (94 atoms): 556 to 1,814 s each on 16 vCPUs (AMD EPYC, Intel Xeon)."]}